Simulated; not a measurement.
{"formula": "TmAu", "space_group": "Pm-3m", "property": "relaxed structure and ground state", "method": {"name": "vdW-DF-cx", "program": "VASP 6.6.1", "in_general": "The crystal is relaxed with density functional theory in VASP, a plane-wave PAW code, using vdW-DF-cx, a nonlocal van der Waals functional, with spin. DFT starts from a learned potential's guess (PET-MAD or PET-OMat) where that lies near the starting structure, and from the starting structure too where the guess goes far. A few collinear magnetic orders are tried wherever a moment survives, and the relaxation keeps the starting symmetry unless such an order lowers it. All this is at 0 K, for perfectly ordered crystals, without zero-point energy, spin–orbit coupling or a Hubbard U. VASP gives the energies, forces and stresses, and our own optimiser moves the atoms and the cell, with the stress corrected for the finite cutoff.", "caveats": ["Holding 4f in the core can leave false steps in formation energy against La and Lu, which keep it in the valence. We haven't measured them in vdW-DF-cx. A frozen 4f shell overstates the lanthanides' contraction. In our r²SCAN tests against measured cells, insulators' volumes were typically 2% too large with Pr or Nd and 1 to 2% too small with Dy to Tm, against 0.5% too large with Y, La or Lu.", "Our PAW files hold the 4f electrons of Tm in the core, as those of a trivalent ion, so its 4f moments and levels are left out unless a method treats that shell by name."]}, "notes": ["Tm is calculated as trivalent, with its 4f electrons held in the core, so their moment and levels are left out.", "Holding 4f in the core can leave false steps in formation energy against La and Lu, which keep it in the valence. We haven't measured them in vdW-DF-cx. A frozen 4f shell overstates the lanthanides' contraction. In our r²SCAN tests against measured cells, insulators' volumes were typically 2% too large with Pr or Nd and 1 to 2% too small with Dy to Tm, against 0.5% too large with Y, La or Lu."], "values": {"volume_Å3_per_atom": 21.45, "density_g_per_cm3": 14.16, "formation_energy_eV_per_atom": -0.924, "band_gap_eV": 0.0, "magnetic_order_without_4f_moments": "none"}, "structure": {"cell": {"a": 3.501}, "sites": [["Tm", "1a", 0, 0, 0], ["Au", "1b", 0.5, 0.5, 0.5]], "relaxed_in": "vdW-DF-cx", "starting_structure": "a measured one from the Crystallography Open Database", "before_relaxation": {"space_group": "Pm-3m", "cell": {"a": 3.52}, "sites": [["Tm", "1a", 0, 0, 0], ["Au", "1b", 0.5, 0.5, 0.5]]}}, "measured": ["Measured at an unlisted temperature: a = 3.520 Å (McMasters et al., Journal of the Less Common Metals, 1971; COD 1510316). The relaxed volume is 1.6% smaller."], "notes_on_the_results": {"notes": ["Relaxed TmAu: space group Pm-3m, 2 atoms in the primitive cell, 21.45 Å³ per atom, 14.16 g/cm³", "Neighbours: Tm has 8 Au at 3.03 Å and 6 Tm at 3.50 Å. Au has 8 Tm at 3.03 Å and 6 Au at 3.50 Å.", "Formation energy: −0.924 eV per atom, from hcp Tm (space group P6_3/mmc) and fcc Au (space group Fm-3m).", "Magnetism: no moments. No lower state came from starting with parallel or opposed spins. Tm's 4f moment is left out, since its 4f electrons are held in the core.", "Band gap (vdW-DF-cx): none, so it is a metal. The density of states at the Fermi level, averaged over about 0.1 eV, is 0.46 per eV per atom."]}, "run_times": {"this_calculation": ["VASP, vdW-DF-cx single point, 7 runs (light settings): from 14 s (2 atoms, 11×11×11 k-mesh) to 48 s (4 atoms, 512 k-points, spin-polarised) on 16 vCPUs, summing to 3.2 min.", "The learned potential PET-OMat, finite-difference Hessian to precondition DFT's relaxation, 2 runs (2 atoms): 7 to 8 s each on 4 vCPUs (Intel Xeon).", "VASP, vdW-DF-cx relaxation, 2 runs (2 atoms, 3 steps): 43 s (11×11×11 k-mesh) and 43 s (2,916 k-points) on 16 vCPUs.", "VASP, vdW-DF-cx single point with band energies (2 atoms, 11×11×11 k-mesh, bands at 118 k-points): 25 s on 16 vCPUs (AMD EPYC).", "Together these used 83 vCPU-minutes."]}}